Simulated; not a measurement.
{"reaction": "[ReO₃(OH)(H₂O)] + H₃PO₄ ⇌ [ReO₃(H₂PO₄)(H₂O)₂]", "what": "Exchange of hydroxide, oxide or water for H₃PO₄, to give Re(VII) with 1 × phosphate, at a net charge of 0", "ligand": {"name": "phosphate", "as_a_neutral_molecule": "H₃PO₄", "SMILES_without_its_movable_protons,_and_with_its_donors_numbered": "[O-:1]P([O-:2])([O-:3])=[O:4]"}, "about": "An equilibrium in water at 25 °C and infinite dilution, of the sort that decides what wet etches, cleans and polishes dissolve and keep in solution. A complex here has one central atom, and is given in its lowest form found, with whatever number of bound waters that has. Ions and ligands are crossed to fill series, so many of these species would really precipitate, polymerise or react further, or form too slowly to be seen, and none of that is considered.", "series": ["Exchange of hydroxide, oxide or water for H₃PO₄, to give M(VII) with 1 × phosphate, at a net charge of 0", "Exchange of hydroxide, oxide or water for L, with a charge of 0, to give Re(VII) with 1 × L, at a net charge of 0", "Exchange of hydroxide, oxide or water for H₃PO₄, to give Re(VII) with n × phosphate, at a net charge of 0", "Exchange of hydroxide, oxide or water for H₃PO₄, to give Re(VII) with 1 × phosphate, at a net charge of q"], "method": {"solvent": "There are two models of the water, both inside a continuum. The fuller one gives each solute 12 explicit outer waters, beyond any that are bound to its centre. The other has no outer waters. The continuum has no hydrogen bonds, and hydrates small or highly charged ions too weakly, so without outer waters a reaction that neutralises charge is often too favourable by many powers of ten.", "structures": "The learned potential OrbMol-v2, with a cheap continuum and corrections from DFT, searched the number of bound waters, the donors, the protons' places, the shape and the conformation. The lowest forms were then relaxed in B3LYP-D4 by PySCF, in C-PCM water with SMD's radii, with def2-SVP on H to F, def2-TZVP on heavier atoms (less the main groups' f functions), and diffuse functions on N, chalcogens and halogens. They were ranked by their free energy in ωB97M-V, the main method, less 8 kJ/mol for each bound water, which is our estimate of its gain from outer waters. The lowest was given outer waters, as were any close second and any likely form with one or two more bound waters, which may last only among outer ones. The lowest of those was then taken, by that method and the potential's vibrations, or by DFT's own where those were in doubt. It's used in every method. The model with no outer waters uses the form from which that cluster was begun, which needn't be its own lowest. Except under its clusters, a species is described below as it is with no outer waters.", "outer_waters": "The learned potential searched about 250 arrangements of the outer waters on that form, and B3LYP-D4 relaxed the whole of the likeliest cluster in which the solute keeps its protons and ligands. Its vibrations are from one-sided differences of DFT's forces, less the potential's estimate of their anharmonic error. A solute X has the chemical potential of X(H₂O)₁₂, less that of (H₂O)₁₂ at a twelfth of the liquid's concentration. One minimum so stands for the liquid's many arrangements. Bound waters may come off as it relaxes, which leaves more than 12 outer ones, and those further ones are subtracted at water's own chemical potential. The solute's conformation isn't searched again among the waters, so it may keep an inner hydrogen bond that they would really open. A free ligand, or an ion with only water's ligands, usually has the mean of two or three independent searches. Any CCSD(T) value with outer waters is ωB97M-V's, plus what CCSD(T) changes in the reaction without them, in which each proton is for this counted as H₃O⁺ less H₂O. There is none if a species has another form among the waters.", "free_energies": "All methods share the terms for nuclear motion: a rigid rotor with B3LYP-D4's unscaled harmonic vibrations, from differences of its forces, with Grimme's free-rotor entropy for modes under about 100 cm⁻¹. Small imaginary wavenumbers, which waters' nearly free turns often give, count as real. The terms include the spin's multiplicity and the symmetry number, which for a complex and its clusters is that of its donors on the nearest ideal polyhedron, halved if it's chiral and its ligand isn't. A linear complex has the whole molecule's, if that is larger. Other forms, conformers and orbital degeneracy aren't counted. Solutes are at 1 mol/L, and water is the pure liquid.", "stand_ins": "So it searched again, with a closed-shell element standing in for the centre, for the outer waters of [ReO₃(OH)(H₂O)], and for the outer waters of [ReO₃(H₂PO₄)(H₂O)₂]. DFT relaxed both results with the real element, and the second was taken if it was clearly lower or a new form.", "energies": "Final energies are single points by PySCF, in the def2-TZVPD basis with density fitting, in SMD's continuum of water at 25 °C, with SMD18's radii for Br and I and at least 2 Å for each metal. Elements past Kr have def2's scalar-relativistic core potentials, and there is no other relativity, no spin–orbit coupling and no counterpoise correction. The second continuum is C-PCM, with 1.2 times the van der Waals radii (1.32 Å for H, and at least 2.4 Å for metals) and no surface tensions. The values in a vacuum are on the same structures. There most ions with two or more negative charges don't bind their last electrons, which only the basis holds in. CCSD(T) is a composite estimate of its basis limit in a vacuum, with ωB97M-V's solvation energy added: Hartree–Fock in quadruple zeta, MP2's correlation extrapolated from triple and quadruple zeta (both by PySCF), and Psi4's DLPNO-CCSD(T) less its local MP2 in triple zeta, with its normal cut-offs, but for a tight one on pairs and looser ones on triples. The bases are jun-cc-pV(n+d)Z for H, B to F and Al to Cl, cc-pwCVnZ for the d block, and aug-cc-pwCVnZ less its highest diffuse shell for the heavier p block, with core potentials from Cu on. The d block's outer cores and the heavier p block's d shells are correlated, and other cores are frozen. On 14 small reactions of ours, the local approximation was 0.014 eV (0.6% of their mean size) from canonical CCSD(T) on average, and at most 0.04 eV (3%), and bound every complex a little too weakly. The local approximation can err more for a metal's oxo ions than for other species. On seven such reactions it was within 0.04 eV of canonical CCSD(T) for four, and off by 1.0, 2.2 and 2.3 powers of ten for the rest, the last being for HMnO₄'s pKa with no outer waters, which it puts at −2.0 against the canonical −4.3 (about 50% off). ", "water": "With outer waters, a water molecule's chemical potential is the step from (H₂O)₁₂ to (H₂O)₁₃, by the means of about 16 searches of each. Without them, it's that of one molecule in the continuum, at 55.34 mol/L.", "properties": "Charges, spins and Wiberg's bond orders are of ωB97M-V's orbitals in SMD, in intrinsic atomic orbitals that are built on the free atoms' Hartree–Fock orbitals. The frontier levels are that calculation's too, where the lowest empty one is often a diffuse state, and the dipole is about the centre of mass.", "tests": "Of 464 species that were searched again with twice the starts, 13 came out over 14 kJ/mol lower with outer waters, which is 2.5 powers of ten in a constant, and 13 as much higher. The largest fall was 25 kJ/mol. Of 925 searches of outer waters on ions that had several, 1 ended over 25 kJ/mol above their middle one, or the lower of two. Such a stray is left out, but wouldn't be noticed in a complex with a ligand, which nearly always has only one. In 189 reactions with no outer waters, ωB97M-V/def2-QZVPPD was 2.9 kJ/mol from the main method on average (4.2% of their free energies' mean size). In 189 reactions with no outer waters, ωB97M-V by Psi4 was 0.9 kJ/mol from the main method on average (1.3% of their free energies' mean size).", "runs": "The runs below include those on rival forms, whose warnings needn't apply to the forms that are used."}, "results": [{"model": "with 12 outer waters", "equation": "[ReO₃(OH)(H₂O)] + H₃PO₄ ⇌ [ReO₃(H₂PO₄)(H₂O)₂]", "known_error": "We found too few measured constants of this sort to check it. As a rough guide, this is the check of our binding constants. Against 553 binding constants that were measured, or follow from measured constants, ωB97M-V's values with 12 outer waters were 2.5 powers of ten off on average (50% of their mean size), with a mean error of +1.8.", "scatter": "Independent searches of one solute's outer waters scatter by about 6 kJ/mol, which here is a standard deviation of about 1.4 in the value.", "log₁₀ K of exchange": {"ωB97M-V": 0.7, "PBE0-D3(BJ)": -1.5, "r²SCAN-D4": -1.0, "CCSD(T)": 1.8}, "agreement": "The 4 methods differ in sign, and span 3.3. They share the structures and the model of the water, whose errors aren't in that spread."}, {"model": "with no outer waters", "equation": "[ReO₃(OH)(H₂O)] + H₃PO₄ ⇌ [ReO₃(H₂PO₄)(H₂O)₂]", "known_error": "We found too few measured constants of this sort to check it. As a rough guide, this is the check of our binding constants. Against 553 binding constants that were measured, or follow from measured constants, ωB97M-V's values with no outer waters were 9.3 powers of ten off on average (185% of their mean size), with a mean error of +9.3.", "log₁₀ K of exchange": {"ωB97M-V": -1.3, "PBE0-D3(BJ)": -1.0, "r²SCAN-D4": -0.1, "LC-ωPBE-D3(BJ)": -0.7, "CCSD(T)": -0.2}, "agreement": "The 5 methods agree in sign, and span 1.2, or 92% of ωB97M-V's value. They share the structures and the model of the water, whose errors aren't in that spread.", "in_another_continuum": {"ωB97M-V in C-PCM": -0.4}}], "free_energy's_parts_kJ_per_mol": {"ωB97M-V energy in a vacuum": -69.3, "ωB97M-V SMD solvation": 14.4, "B3LYP-D4 nuclear motion, with spin and symmetry": 62.4, "total with no outer waters": 7.5, "ωB97M-V change to the model with outer waters": -11.4, "total with 12 outer waters": -3.9}, "species": [{"species": "[ReO₃(OH)(H₂O)]", "spin": "singlet", "coordination_number": 5, "shape": "distorted trigonal bipyramidal", "opposite_each_other": ["H₂O and O"], "bonds_to_the_centre": [{"donor": "O", "B3LYP-D4_lengths_Å": [1.709, 1.717, 1.718], "ωB97M-V_bond_orders": [1.6, 1.51, 1.51]}, {"donor": "OH", "B3LYP-D4_lengths_Å": [1.892], "ωB97M-V_bond_orders": [0.75]}, {"donor": "H₂O", "B3LYP-D4_lengths_Å": [2.414], "ωB97M-V_bond_orders": [0.16]}], "ωB97M-V_charges_e": {"Re": 2.25, "O, on average": -0.67, "OH": -0.37, "H₂O": 0.12}, "most_positive_proton": {"on": "O", "ωB97M-V_charge_e": 0.437, "B3LYP-D4_bond_length_Å": 0.975}, "ωB97M-V_levels_eV": {"highest filled": -11.343, "lowest empty": -0.526}, "ωB97M-V_dipole_D": 5.49, "ωB97M-V_SMD_solvation_energy_kJ_per_mol": -92.4, "CCSD_T1_diagnostic": 0.0234, "B3LYP-D4_zero_point_energy_kJ_per_mol": 125.7, "symmetry_number": 1, "searched": {"relaxations by the learned potential": 264, "constitutions ranked by DFT": 8, "forms that DFT began to relax": 6}, "other_forms": [{"form": "[ReO₃(OH)]", "spin": "singlet", "shape": "tetrahedral", "donors": {"O": 3, "OH": 1}, "free_energy_above_it_with_no_outer_waters_kJ_per_mol": {"ωB97M-V": -11.8, "PBE0-D3(BJ)": -14.0, "r²SCAN-D4": -6.9, "LC-ωPBE-D3(BJ)": -14.7}}], "its_clusters_with_outer_waters": [{"hydrogen_bonds_given_to_the_outer_waters": 3, "hydrogen_bonds_taken_from_them": 2, "ωB97M-V_charge_on_them_e": 0.22, "B3LYP-D4_bonds_to_the_centre_Å": {"O": [1.72, 1.72, 1.723], "OH": [1.855], "H₂O": [2.38]}, "ωB97M-V_chemical_potential_less_that_with_no_outer_waters_kJ_per_mol": 5.4}, {"hydrogen_bonds_given_to_the_outer_waters": 3, "hydrogen_bonds_taken_from_them": 4, "ωB97M-V_charge_on_them_e": 0.15, "B3LYP-D4_bonds_to_the_centre_Å": {"O": [1.713, 1.728, 1.729], "OH": [1.846], "H₂O": [2.384]}, "ωB97M-V_chemical_potential_less_that_with_no_outer_waters_kJ_per_mol": 5.3}]}, {"species": "H₃PO₄", "spin": "singlet", "the_ligands'_movable_protons_are_on": {"phosphoryl O": 3}, "most_positive_proton": {"on": "O", "ωB97M-V_charge_e": 0.447, "B3LYP-D4_bond_length_Å": 0.974}, "ωB97M-V_most_negative_donor's_charge_e": -1.07, "ωB97M-V_levels_eV": {"highest filled": -11.411, "lowest empty": 0.732}, "ωB97M-V_dipole_D": 5.22, "ωB97M-V_SMD_solvation_energy_kJ_per_mol": -77.8, "CCSD_T1_diagnostic": 0.0125, "B3LYP-D4_zero_point_energy_kJ_per_mol": 125.3, "symmetry_number": 1, "searched": {"relaxations by the learned potential": 176, "constitutions ranked by DFT": 1, "forms that DFT began to relax": 5}, "its_clusters_with_outer_waters": [{"hydrogen_bonds_given_to_the_outer_waters": 3, "hydrogen_bonds_taken_from_them": 3, "ωB97M-V_charge_on_them_e": 0.23, "ωB97M-V_chemical_potential_less_that_with_no_outer_waters_kJ_per_mol": -22.8}, {"hydrogen_bonds_given_to_the_outer_waters": 3, "hydrogen_bonds_taken_from_them": 5, "ωB97M-V_charge_on_them_e": 0.2, "ωB97M-V_chemical_potential_less_that_with_no_outer_waters_kJ_per_mol": -31.6}, {"hydrogen_bonds_given_to_the_outer_waters": 3, "hydrogen_bonds_taken_from_them": 4, "ωB97M-V_charge_on_them_e": 0.23, "ωB97M-V_chemical_potential_less_that_with_no_outer_waters_kJ_per_mol": -32.0}]}, {"species": "[ReO₃(H₂PO₄)(H₂O)₂]", "spin": "singlet", "coordination_number": 6, "shape": "distorted octahedral", "opposite_each_other": ["H₂O and O", "H₂O and O", "O and phosphoryl O of H₂PO₄"], "bonds_to_the_centre": [{"donor": "phosphoryl O of H₂PO₄", "B3LYP-D4_lengths_Å": [2.052], "ωB97M-V_bond_orders": [0.41]}, {"donor": "O", "B3LYP-D4_lengths_Å": [1.712, 1.714, 1.717], "ωB97M-V_bond_orders": [1.58, 1.58, 1.54]}, {"donor": "H₂O", "B3LYP-D4_lengths_Å": [2.263, 2.29], "ωB97M-V_bond_orders": [0.24, 0.22]}], "ωB97M-V_charges_e": {"Re": 2.19, "H₂PO₄": -0.54, "O, on average": -0.63, "H₂O, on average": 0.12}, "the_ligands'_movable_protons_are_on": {"phosphoryl O": 2}, "most_positive_proton": {"on": "O", "ωB97M-V_charge_e": 0.448, "B3LYP-D4_bond_length_Å": 0.975}, "ωB97M-V_levels_eV": {"highest filled": -11.224, "lowest empty": -0.631}, "ωB97M-V_dipole_D": 11.37, "ωB97M-V_SMD_solvation_energy_kJ_per_mol": -155.8, "CCSD_T1_diagnostic": 0.0202, "B3LYP-D4_zero_point_energy_kJ_per_mol": 262.8, "symmetry_number": 1, "searched": {"relaxations by the learned potential": 220, "constitutions ranked by DFT": 22, "forms that DFT began to relax": 9}, "other_forms": [{"form": "[ReO₃(H₃PO₄)(OH)]", "spin": "singlet", "shape": "trigonal bipyramidal", "donors": {"phosphoryl O of H₃PO₄": 1, "O": 3, "OH": 1}, "the_ligands'_movable_protons_are_on": {"phosphoryl O": 3}, "free_energy_above_it_with_no_outer_waters_kJ_per_mol": {"ωB97M-V": -5.6, "PBE0-D3(BJ)": -7.2, "r²SCAN-D4": 0.2, "LC-ωPBE-D3(BJ)": -5.3}}, {"form": "[ReO₃(H₂PO₄)(H₂O)]", "spin": "singlet", "shape": "trigonal bipyramidal", "donors": {"phosphoryl O of H₂PO₄": 1, "O": 3, "H₂O": 1}, "the_ligands'_movable_protons_are_on": {"phosphoryl O": 2}, "free_energy_above_it_with_no_outer_waters_kJ_per_mol": {"ωB97M-V": 8.2, "PBE0-D3(BJ)": 6.0, "r²SCAN-D4": 15.3, "LC-ωPBE-D3(BJ)": 7.9}}], "B3LYP-D4_harmonic_wavenumbers_cm⁻¹": "46 95 136 154 157 180 202 220 229 247 277 304 310 326 338 360 369 372 379 382 421 474 493 517 606 678 802 839 901 919 929 942 972 995 1013 1058 1204 1605 1607 3269 3596 3726 3738 3776 3778", "B3LYP-D4_atoms_Å": "Re 0.000 0.000 0.000; O 0.735 -1.687 -0.908; P 1.412 -2.164 -2.201; O 0.829 -1.624 -3.454; O 1.368 -3.740 -2.234; O 2.927 -1.727 -1.956; O 0.680 -0.446 1.508; O -0.340 0.452 -2.192; O -1.594 -0.621 0.068; O -0.220 1.697 0.143; O 2.108 0.653 -0.610; H 1.763 -4.194 -1.467; H 3.527 -1.816 -2.719; H 0.000 1.320 -2.467; H 0.011 -0.214 -2.842; H 2.679 -0.019 -1.037; H 2.125 1.431 -1.192", "forms_compared_with_outer_waters": {"about": "Each is from its own search, and as DFT left it. Their free energies are by ωB97M-V and the learned potential's vibrations, and are unsure by about 10 kJ/mol. ", "forms": [{"form": "[ReO₃(H₂PO₄)(H₂O)₂]", "spin": "singlet", "shape": "octahedral", "donors": {"phosphoryl O of H₂PO₄": 1, "O": 3, "H₂O": 2}, "the_ligands'_movable_protons_are_on": {"phosphoryl O": 2}, "free_energy_kJ_per_mol": 0}, {"form": "[ReO₃(H₃PO₄)(OH)]", "spin": "singlet", "shape": "trigonal bipyramidal", "donors": {"phosphoryl O of H₃PO₄": 1, "O": 3, "OH": 1}, "the_ligands'_movable_protons_are_on": {"phosphoryl O": 3}, "free_energy_kJ_per_mol": 12}]}, "its_clusters_with_outer_waters": [{"hydrogen_bonds_given_to_the_outer_waters": 4, "hydrogen_bonds_taken_from_them": 5, "ωB97M-V_charge_on_them_e": 0.32, "B3LYP-D4_bonds_to_the_centre_Å": {"phosphoryl O of H₂PO₄": [2.045], "O": [1.715, 1.722, 1.729], "H₂O": [2.194, 2.24]}, "ωB97M-V_chemical_potential_less_that_with_no_outer_waters_kJ_per_mol": -34.8}], "the_first_cluster's_B3LYP-D4_atoms_Å": "Re 0.000 0.000 0.000; O 0.870 -1.827 -0.295; P 1.811 -2.543 -1.301; O 1.317 -2.471 -2.710; O 1.974 -4.009 -0.810; O 3.217 -1.829 -1.138; O -0.001 -0.234 1.713; O 0.456 0.112 -2.191; O -1.545 -0.569 -0.479; O -0.135 1.710 -0.156; O 2.153 0.406 0.116; H 2.287 -4.134 0.178; H 3.593 -1.341 -1.976; H 1.193 0.732 -2.465; H 0.654 -0.754 -2.618; H 2.727 -0.305 -0.232; H 2.537 1.281 -0.198; O 1.761 -2.218 2.982; H 2.513 -1.590 3.101; H 1.089 -1.694 2.511; O 5.687 1.721 0.200; H 6.361 1.746 -0.495; H 5.533 0.758 0.379; O 4.098 -0.543 -3.132; H 3.576 0.299 -3.135; H 5.022 -0.278 -2.996; O 1.545 3.645 1.283; H 0.832 3.236 0.759; H 1.693 2.981 1.999; O 2.696 -4.304 1.593; H 2.350 -3.519 2.108; H 3.662 -4.256 1.666; O 2.480 1.649 -2.951; H 2.777 2.178 -2.169; H 2.343 2.272 -3.680; O 5.200 -0.901 0.879; H 4.597 -1.363 0.269; H 4.665 -0.724 1.688; O 3.277 2.665 -0.593; H 4.187 2.436 -0.271; H 2.812 3.188 0.106; O 3.763 -0.325 3.167; H 3.137 0.445 3.176; H 4.273 -0.264 3.988; O 0.950 2.193 5.640; H 1.202 3.092 5.905; H 1.346 1.621 6.317; O -1.382 -3.032 -3.127; H -1.423 -3.759 -3.765; H -0.422 -2.868 -2.998; O 1.811 1.568 3.105; H 1.127 0.984 2.724; H 1.497 1.786 4.017"}], "run_times": ["a search by a learned potential (OrbMol-v2, with a cheap continuum), with single points by B3LYP-D4 in C-PCM water in PySCF, 3 runs (3 to 12 atoms): 18 to 115 s each on 8 vCPUs (AMD EPYC).", "relaxation of the likeliest forms by B3LYP-D4 in C-PCM water, in PySCF, 3 runs (3 to 9 atoms): 17 to 202 s each on 4 vCPUs (AMD EPYC).", "a search by a learned potential (OrbMol-v2, with a cheap continuum), with single points and forces by B3LYP-D4 in C-PCM water in PySCF (12 atoms): 92 s on 8 vCPUs (Intel Xeon).", "vibrations by B3LYP-D4 in C-PCM water, in PySCF, 4 runs (3 to 9 atoms): 5 to 164 s each on 4 vCPUs (AMD EPYC, Intel Xeon).", "def2-TZVPD single points in PySCF, in four functionals in SMD water, and in ωB97M-V also in C-PCM and a vacuum, 13 runs (3 to 17 atoms): 11 to 878 s each on 4 vCPUs (AMD EPYC, Intel Xeon).", "a search of outer waters by a learned potential (OrbMol-v2, with a cheap continuum), 9 runs (42 to 53 atoms): 361 to 1,032 s each on 32 vCPUs (AMD EPYC, Intel Xeon).", "relaxation with outer waters by B3LYP-D4 in C-PCM water, in PySCF, 15 runs (42 to 53 atoms): 461 to 3,024 s each on 16 vCPUs (AMD EPYC, Intel Xeon).", "a search of outer waters by a learned potential (OrbMol-v2, with a cheap continuum), with a closed-shell stand-in for the centre, 6 runs (42 to 53 atoms): 410 to 1,525 s each on 32 vCPUs (AMD EPYC, Intel Xeon).", "def2-TZVPD single points in PySCF, in three functionals in SMD water, 5 runs (44 to 45 atoms): 518 to 791 s each on 16 vCPUs (Intel Xeon).", "vibrations with outer waters by B3LYP-D4 in C-PCM water, in PySCF, 8 runs (44 to 53 atoms): 1,465 to 3,261 s each on 32 vCPUs (AMD EPYC, Intel Xeon).", "a search by a learned potential (OrbMol-v2, with a cheap continuum), with single points and forces by B3LYP-D4 in C-PCM water in PySCF (17 atoms): 360 s on 16 vCPUs (AMD EPYC).", "relaxation of the likeliest forms by B3LYP-D4 in C-PCM water, in PySCF (17 atoms): 629 s on 8 vCPUs (AMD EPYC).", "vibrations by B3LYP-D4 in C-PCM water, in PySCF, 3 runs (14 to 17 atoms): 185 to 387 s each on 16 vCPUs (AMD EPYC).", "def2-TZVPD single points in PySCF, in three functionals in SMD water, 2 runs (50 to 53 atoms): 691 to 929 s each on 32 vCPUs (AMD EPYC, Intel Xeon)."]}